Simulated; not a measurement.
{"formula": "Sr4BiP2", "space_group": "I-42d", "property": "Bader charges", "method": {"name": "r²SCAN+rVV10, with Bader's analysis of the density", "program": "our DFT code", "known_error": "In our tests on over 100 crystals, our DFT code's and VASP's mean charges of an element differed by 0.01 e in the median, and by about 0.3 e at most, in perchlorates, where our DFT code's match a calculation with all the electrons."}, "notes": ["A Bader charge is not an oxidation state: in a salt it's usually smaller, and in an alloy it also counts how the atoms share the space.", "Our own script averages the atoms' charges, and gives any maximum of the density on a bond between two like atoms of a non-metal or metalloid to those atoms.", "Electrons between the atoms, as in an electride, count as an atom's unless the density has a maximum there.", "The values leave out spin–orbit coupling."], "caution": "The crystal's structure or ground state is in some doubt; see the notes after the results.", "structure": {"cell": {"a": 9.566, "c": 9.455}, "sites": [["Sr", "16e", 0.0726, 0.1724, 0.3169], ["Bi", "4a", 0, 0, 0], ["P", "8d", 0.3764, 0.25, 0.125]], "relaxed_in": "r²SCAN+rVV10", "starting_structure": "a calculated one from the Alexandria database"}, "values": {"mean_charges_e": {"Sr": 1.38, "Bi": -1.68, "P": -1.91}, "mean_basin_volumes_Å3": {"Sr": 20.6, "Bi": 50.9, "P": 41.4}}, "ground_state": {"method": "r²SCAN+rVV10", "program": "our DFT code", "energy_above_hull_meV_per_atom": 96, "magnetic_order": "none"}, "notes_on_the_results": {"notes": ["The remaining notes are on the crystal's structure and ground state.", "Spin–orbit coupling takes the ground state's density of states at the Fermi level from 0.82 to 0.66 per eV per atom. So large a change may come from a sharp peak, and is then unreliable."]}, "run_times": {"this_property": ["Our DFT code, r²SCAN+rVV10 single point with Bader charges (14 atoms, 6×6×6 k-mesh): 21 s on 16 vCPUs (Intel Xeon)."]}}